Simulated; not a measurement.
{"formula": "YAg2SbS4", "space_group": "P2/m", "property": "effective masses", "method": {"name": "r²SCAN without spin–orbit coupling or phonons, as the bare bands' conductivity masses, averaged over each edge's carriers at 300 K", "program": "The DFT code and BoltzTraP2 26.3.1", "known_error": "In our tests against HSE06 with spin–orbit coupling, r²SCAN's mean masses were 8% off for the electrons of 12 semiconductors and 13% off for the holes of nine, which were mostly too light."}, "notes": ["A carrier's mass is the harmonic mean over directions.", "The distance to the next band is the least at one k-point, among the states within 0.1 eV of the edge.", "Spin–orbit coupling on its heavy atoms can change the masses markedly.", "Coordinates of k are in the reciprocal axes of the conventional cell.", "The remaining notes are on the crystal's structure and ground state.", "r²SCAN puts Cu's and Ag's filled d levels too high, so such a compound's gap is typically 0.6 to 1.1 eV too narrow, and can close."], "values": {"electron_mass_mₑ": 0.28, "electron_masses_by_direction_mₑ": {"along b": 0.17, "at 7° from c": 0.33, "at 7° from the normal to the bc plane": 0.52}, "electron_density_of_states_mass_mₑ": 0.39, "effective_density_of_conduction_states_at_300_K_per_cm3": 6e+18, "conduction_bottom_at": "zone-boundary point k = (0, 0, 0.5)", "distance_to_the_next_conduction_band_eV": 1.19, "hole_mass_mₑ": 0.25, "hole_masses_by_direction_mₑ": {"at 18° from c": 0.11, "at 18° from the normal to the bc plane": 0.63, "along b": 0.87}, "hole_density_of_states_mass_mₑ": 0.38, "effective_density_of_valence_states_at_300_K_per_cm3": 5.9e+18, "valence_top_at": "zone-boundary point k = (0, 0.5, 0)", "distance_to_the_next_valence_band_eV": 0.98}, "structure": {"cell": {"a": 6.645, "b": 3.972, "c": 6.937, "beta": 110.98}, "sites": [["Ag", "1a", 0, 0, 0], ["Ag", "1f", 0, 0.5, 0.5], ["Y", "1e", 0.5, 0.5, 0], ["Sb", "1g", 0.5, 0, 0.5], ["S", "2m", 0.259, 0, 0.7496], ["S", "2n", 0.2531, 0.5, 0.2466]], "relaxed_in": "r²SCAN", "starting_structure": "a calculated one from the Alexandria database"}, "ground_state": {"method": "r²SCAN", "program": "dft", "energy_above_hull_meV_per_atom": 53, "magnetic_order": "none"}, "run_times": {"this_property": ["r²SCAN single point with band energies (8 atoms, 140 k-points, bands at 99 k-points): 15 s on 4 vCPUs (AMD EPYC).", "r²SCAN single point with band energies, 4 runs (8 atoms, 140 k-points): from 8 s (bands at 289 k-points) to 10 s (bands at 320 k-points) on 16 vCPUs (AMD EPYC), summing to 36 s.", "BoltzTraP2, band interpolation and Boltzmann transport (8 atoms, 2 bands, 607 irreducible k-points): 8 s on 4 vCPUs (AMD EPYC).", "Together these used 11 vCPU-minutes."]}}